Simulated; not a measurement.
{"series": "A molecule parts over two of the surface's atoms (the etchant: HF; the surface: chlorinated α-Al₂O₃(0001), with 5.1 terminal Cl and 5.1 bridging OH per nm²; the site: 1; the cation's halogens: Cl; the atoms to which its halves are drawn: Al and O)", "what_changes": "the proton's relay", "about": "These values are gathered from the members' own records, and the series may have further members that aren't given here. A pair of members is compared in the methods that have both. The methods disagree on it if two put it in opposite orders, each by more than any stated margin, and it's otherwise too close to tell if one is within that margin. Signs are counted likewise. A percentage is null where the mean size is within the margin. Agreement between methods doesn't show that they're right.", "quantities": [{"quantity": "the adsorption energy, in eV", "methods_and_checks": ["Plane-wave PAW DFT on slabs in VASP 6.6.1, with no zero-point terms. A learned potential proposed the structures, r²SCAN+rVV10 converged them, and any other method is a single point on those. This sort of step hasn't been checked against measurements. Where 17 saddles from the same search were set against experiments, mostly for small molecules on silicon and metals, r²SCAN+rVV10's energy from the gas was off by 0.38 eV on average (70% of their mean size), and too low in 16. These checks, and any counts of repeated searches, are from calculations in our DFT code, another code. The quickest 26 of 28 steps that were searched afresh in both codes had the same sort of outcome, though in one a search found only a part of the path. Their r²SCAN+rVV10 barriers and other energies differed by a mean 0.018 eV (under 2%), and by at most 0.05 eV but for two reaction energies (0.13 and 0.28 eV), whose searches probably found different products. The other 2 weren't compared. RPBE has no dispersion term, so can put a state that dispersion binds, as it does a large adsorbed molecule, far too high. The methods' agreement is therefore also counted without it."], "members": [{"member": "HF", "note": "Its own record lists a doubt. Its path starts with one bond already parted, for which no saddle was located.", "r²SCAN+rVV10": -0.98, "HSE06-D3(BJ)": -0.77, "rev-vdW-DF2": -0.81, "RPBE": 0.07}, {"member": "H₂O", "note": "Its own record lists a doubt. Its path starts with one bond already parted, for which no saddle was located.", "r²SCAN+rVV10": -1.38, "HSE06-D3(BJ)": -1.2, "rev-vdW-DF2": -1.24, "RPBE": -0.33}, {"member": "none", "note": "Its own record lists a doubt.", "r²SCAN+rVV10": -0.52, "HSE06-D3(BJ)": -0.43, "rev-vdW-DF2": -0.46, "RPBE": -0.01}], "agreement": {"margin": 0.03, "all methods but RPBE": {"on_each_member's_sign": {"agree": 3, "disagree": 0}, "on_each_pair's_order": {"agree": 3, "disagree": 0}}, "all methods": {"on_each_member's_sign": {"agree": 1, "disagree": 1, "too_close_to_tell": 1}, "on_each_pair's_order": {"agree": 2, "disagree": 1}}, "HSE06-D3(BJ) against r²SCAN+rVV10": {"on_each_member's_sign": {"agree": 3, "disagree": 0}, "on_each_pair's_order": {"agree": 3, "disagree": 0}, "mean_difference": 0.16, "mean_absolute_difference_as_percent_of_the_mean_size": 16.7, "mean_absolute_difference_in_changes_between_members_as_percent_of_their_mean_size": 14.0}, "rev-vdW-DF2 against r²SCAN+rVV10": {"on_each_member's_sign": {"agree": 3, "disagree": 0}, "on_each_pair's_order": {"agree": 3, "disagree": 0}, "mean_difference": 0.123, "mean_absolute_difference_as_percent_of_the_mean_size": 12.8, "mean_absolute_difference_in_changes_between_members_as_percent_of_their_mean_size": 12.8}, "RPBE against r²SCAN+rVV10": {"on_each_member's_sign": {"agree": 1, "disagree": 1, "too_close_to_tell": 1}, "on_each_pair's_order": {"agree": 2, "disagree": 1}, "mean_difference": 0.87, "mean_absolute_difference_as_percent_of_the_mean_size": 90.6, "mean_absolute_difference_in_changes_between_members_as_percent_of_their_mean_size": 62.8}}}, {"quantity": "the reaction energy, in eV", "methods_and_checks": ["Plane-wave PAW DFT on slabs in VASP 6.6.1, with no zero-point terms. A learned potential proposed the structures, r²SCAN+rVV10 converged them, and any other method is a single point on those. This sort of step hasn't been checked against measurements. Where 17 saddles from the same search were set against experiments, mostly for small molecules on silicon and metals, r²SCAN+rVV10's energy from the gas was off by 0.38 eV on average (70% of their mean size), and too low in 16. These checks, and any counts of repeated searches, are from calculations in our DFT code, another code. The quickest 26 of 28 steps that were searched afresh in both codes had the same sort of outcome, though in one a search found only a part of the path. Their r²SCAN+rVV10 barriers and other energies differed by a mean 0.018 eV (under 2%), and by at most 0.05 eV but for two reaction energies (0.13 and 0.28 eV), whose searches probably found different products. The other 2 weren't compared. RPBE has no dispersion term, so can put a state that dispersion binds, as it does a large adsorbed molecule, far too high. The methods' agreement is therefore also counted without it. A relay comes back unchanged, so it can't change this energy. Any differences here only show which forms of the surface and the product each case's search found."], "members": [{"member": "HF", "note": "Its own record lists a doubt. It's to the lowest product found, which is at another bond or site than the path. The path's own is -0.63 eV in r²SCAN+rVV10.", "r²SCAN+rVV10": -0.75, "HSE06-D3(BJ)": -0.57, "rev-vdW-DF2": -0.66, "RPBE": -0.1}, {"member": "H₂O", "note": "Its own record lists a doubt. It's to the lowest product found, which is at another bond or site than the path. The path's own is -0.63 eV in r²SCAN+rVV10.", "r²SCAN+rVV10": -0.75, "HSE06-D3(BJ)": -0.56, "rev-vdW-DF2": -0.66, "RPBE": -0.1}, {"member": "none", "note": "Its own record lists a doubt. Its path ends as *AlCl–F + H (on 1 O). It's to the lowest product found, which is at another bond or site than the path. The path's own is -0.47 eV in r²SCAN+rVV10.", "r²SCAN+rVV10": -0.75, "HSE06-D3(BJ)": -0.56, "rev-vdW-DF2": -0.66, "RPBE": -0.1}], "agreement": {"margin": 0.03, "all methods but RPBE": {"on_each_member's_sign": {"agree": 3, "disagree": 0}, "on_each_pair's_order": {"agree": 0, "disagree": 0, "too_close_to_tell": 3}}, "all methods": {"on_each_member's_sign": {"agree": 3, "disagree": 0}, "on_each_pair's_order": {"agree": 0, "disagree": 0, "too_close_to_tell": 3}}, "HSE06-D3(BJ) against r²SCAN+rVV10": {"on_each_member's_sign": {"agree": 3, "disagree": 0}, "on_each_pair's_order": {"agree": 0, "disagree": 0, "too_close_to_tell": 3}, "mean_difference": 0.187, "mean_absolute_difference_as_percent_of_the_mean_size": 24.9, "mean_absolute_difference_in_changes_between_members_as_percent_of_their_mean_size": null}, "rev-vdW-DF2 against r²SCAN+rVV10": {"on_each_member's_sign": {"agree": 3, "disagree": 0}, "on_each_pair's_order": {"agree": 0, "disagree": 0, "too_close_to_tell": 3}, "mean_difference": 0.09, "mean_absolute_difference_as_percent_of_the_mean_size": 12.0, "mean_absolute_difference_in_changes_between_members_as_percent_of_their_mean_size": null}, "RPBE against r²SCAN+rVV10": {"on_each_member's_sign": {"agree": 3, "disagree": 0}, "on_each_pair's_order": {"agree": 0, "disagree": 0, "too_close_to_tell": 3}, "mean_difference": 0.65, "mean_absolute_difference_as_percent_of_the_mean_size": 86.7, "mean_absolute_difference_in_changes_between_members_as_percent_of_their_mean_size": null}}}]}